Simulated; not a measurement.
{"formula": "CaLa3N4", "space_group": "Pm-3m", "property": "optical response and colour of a metal", "method": {"name": "r²SCAN", "program": "dft", "known_error": "In our tests on 21 metals, its reflectance near 633 nm missed the measured one by 4 percentage points in the median, but by 19 to 28 in copper, TiN and AuAl₂, and in an earlier test by 38 in VN."}, "notes": ["The spectrum is that of independent particles, without local fields or spin–orbit coupling. The free electrons' damping isn't calculated, but taken as 0.1 eV. The transitions between bands are smeared by 0.1 eV, and their lifetimes, which would smooth peaks and dips, are left out.", "A reflectance is a flat surface's at normal incidence, and the colour is that of its mirror reflection in daylight. They and ε are means over polarisations. The film is free-standing and has that mean ε, and the sunlight is AM1.5G. The sphere is far smaller than the wavelength, and a value for a range is a mean over photon energy.", "These are the figures of the magnetic order that is given, and can change much with that order. The plasma energy and colour can be far off if the moments are false. r²SCAN misplaces the f levels of La, so the transitions from or to them are unreliable.", "The lowest plasmon is taken as the first energy at which ε₁ rises through zero with an ε₂ under 2, or under 5 if that zero is sharp. The strongest peak of energy loss can lie far higher. Over 8 eV ε₁ often grazes zero, so the plasmon can be many eV wide, and another zero could have counted. Its energy hasn't been tested against measurement."], "caution": "The crystal's structure or ground state is in some doubt; see the notes after the results.", "values": {"unscreened_plasma_energy_of_free_electrons_eV": 3.36, "lowest_plasmon_eV": 11.73, "interband_onset_eV": null, "reflectance_percent": {"450 nm": 16, "550 nm": 17, "633 nm": 20, "650 nm": 20}, "permittivity_at_633_nm": {"ε1": 3.5, "ε2": 3.8}, "interband_ε2": {"0.5 eV": 2.6, "0.75 eV": 1.2, "1 eV": 1.6, "1.25 eV": 1.7, "1.5 eV": 2.6, "2 eV": 3.7, "3 eV": 2.4, "5 eV": 4.6}, "colour_CIELAB": {"L*": 49, "a*": 3, "b*": 3, "C*": 4}, "sunlight_absorbed_by_an_opaque_piece_percent": 71, "daylight_through_a_10_nm_film_percent": 70, "absorption_of_a_small_sphere_in_water_um2_per_um3": {"400 to 700 nm": 12, "700 to 1350 nm": 18}, "mean_interband_ε2_from_800_to_2500_nm": 1.8}, "structure": {"cell": {"a": 5.208}, "sites": [["Ca", "1a", 0, 0, 0], ["La", "3c", 0, 0.5, 0.5], ["N", "1b", 0.5, 0.5, 0.5], ["N", "3d", 0.5, 0, 0]], "relaxed_in": "r²SCAN", "starting_structure": "a calculated one from the Alexandria database"}, "ground_state": {"method": "r²SCAN", "program": "dft", "energy_above_hull_meV_per_atom": 72, "magnetic_order": "ferromagnetic", "kind_of_order_is_decided_in_this_method": false}, "notes_on_the_results": {"notes": ["The mean ε₁ first rises through zero at 1.23 eV, but with an ε₂ of 2.3 that is too damped to count as a plasmon. With such a loss a zero counts only if its width is under a fifth of its energy, and this one's width is 0.31 eV. The lowest zero that is sharp, or has little loss, is the plasmon at 11.73 eV.", "Up to 8 eV, the mean ε₂ of the transitions between bands has local peaks of 3.7 at 1.9 eV and 6.9 at 5.4 eV. It is already over 1 at 0.3 eV, the lowest energy that is looked at, so no onset is given. A clear window, in which it stays under 1 just above the plasmon, is looked for only where the plasmon lies under 5 eV.", "Between 0.5 and 5 eV, a small sphere of it in water absorbs with its most prominent peak at 1.03 eV, where its cross-section for each volume is 40 μm² per μm³ and ε is −3.3 + 2.7i. The sphere's plasmon needs ε₁ near −3.5 and a small ε₂.", "The remaining notes are on the crystal's structure and ground state.", "The magnetic order is undecided, since the lowest states are too close to rank with confidence. DFT often gives a metal weak moments that the real one lacks, so this one's may not be real."]}, "run_times": {"this_property": ["r²SCAN single point with independent-particle optics (8 atoms, 864 k-points, 115 bands, k·p interpolation between the k-points, spin-polarised): 95 s on 4 vCPUs (Intel Xeon)."]}}